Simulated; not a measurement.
{"formula": "La3Pd2Pt7", "space_group": "R-3m", "property": "plasma frequency and Fermi velocity", "method": {"name": "r²SCAN", "program": "The DFT code and BoltzTraP2 26.3.1", "known_error": "In our tests on 28 metals, its plasma frequencies missed the measured ones by 13% in the median and were mostly too high, most of all in the magnets Fe and FeSn, at 1.7 and 2.6 times the measured."}, "notes": ["BoltzTraP2 interpolated the bands from 663 irreducible k-points. The sums over the Fermi surface are at 300 K, without spin–orbit coupling. The plasma frequency is Drude's, unscreened. All electrons are taken to have one mean free path λ, which isn't calculated. Correlations that make electrons heavier are left out."], "structure": {"cell": {"a": 5.443, "c": 27.073}, "sites": [["La", "3a", 0, 0, 0], ["La", "6c", 0, 0, 0.1389], ["Pd", "6c", 0, 0, 0.3326], ["Pt", "3b", 0, 0, 0.5], ["Pt", "18h", 0.1655, 0.8345, 0.2493]], "relaxed_in": "r²SCAN", "starting_structure": "a calculated one from the Alexandria database"}, "values": {"plasma_frequency_eV": 2.93, "rms_fermi_velocity_1e5_m_per_s": 3.06, "resistivity_times_mean_free_path_1e-16_ohm_m2": 19.3, "lowest_plasma_frequency_eV": 2.17, "highest_plasma_frequency_eV": 3.24, "resistivity_times_mean_free_path_along_best_axis_1e-16_ohm_m2": 16.5, "resistivity_times_mean_free_path_along_worst_axis_1e-16_ohm_m2": 28.9}, "ground_state": {"method": "r²SCAN", "program": "dft", "energy_above_hull_meV_per_atom": 0, "magnetic_order": "none"}, "notes_on_the_results": {"notes": ["The plasma frequency is 3.24 eV in the ab plane and 2.17 along c, with a root mean square of 2.93. On their own k-mesh, these sums have 0.68 states per eV and atom at the Fermi level.", "The resistivity times λ is 16.5 × 10⁻¹⁶ Ω m² in the ab plane and 28.9 along c, with a harmonic mean of 19.3."]}, "run_times": {"this_property": ["r²SCAN single point with band energies (12 atoms, 196 k-points, bands at 48 k-points): 29 s on 4 vCPUs (AMD EPYC).", "r²SCAN single point with band energies, 6 runs (12 atoms, 196 k-points): from 13 s (bands at 98 k-points) to 33 s (bands at 320 k-points) on 16 vCPUs (AMD EPYC), summing to 2.7 min.", "BoltzTraP2, band interpolation and Boltzmann transport, 4 runs (12 atoms, 9 bands): from 3 s (48 irreducible k-points) to 6 s (663 irreducible k-points) on 4 vCPUs (AMD EPYC), summing to 17 s.", "Together these used 47 vCPU-minutes."]}}